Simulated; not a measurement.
{"formula": "MgFeV(P2O7)2", "space_group": "P1", "property": "electric field gradients and quadrupole couplings", "method": {"name": "r²SCAN+U (U = 2.5 eV on Fe and 1 eV on V)", "program": "dft", "known_error": "In our tests on 74 crystals, none a known magnet or with a U, 83 quadrupole couplings lay typically 10% from the measured ones, but small ones can be far off, and in four salts with nearly degenerate d orbitals Fe's Mössbauer splittings were mostly 1.6 to 3 times too large."}, "notes": ["The gradients are for atoms at rest. Vzz is the tensor's principal value of largest size. A coupling is the size of eQVzz/h, for the isotope's tabulated quadrupole moment Q (Stone, IAEA, INDC(NDS)-0833, 2021). A site's number counts its element's sites in the structure's order.", "The gradients are those of the magnetic state, whose order, uneven filling of the orbitals or slight distortion can give a site a gradient or an asymmetry that the structure's symmetry forbids. Where it makes a site's atoms differ, the largest is given. An NQR line leaves out the hyperfine field of that order, which would split it.", "The remaining notes are on the crystal's structure and ground state.", "In our tests on oxides, the gap in r²SCAN with a U missed measured ones by 0.5 eV on average, and was about as often too wide as too narrow.", "r²SCAN+U can choose the wrong magnetic order, or give one to a crystal that really has none."], "caution": "Some of these results are doubtful; see the notes after them.", "values": {"sites": {"Mg": {"Vzz_1e21_V_per_m2": -2.25, "asymmetry": 0.08, "isotope": "25Mg", "quadrupole_coupling_size_MHz": 10.8, "highest_NQR_line_MHz": 3.24}, "Fe": {"Vzz_1e21_V_per_m2": -5.83, "asymmetry": 1.0}, "V": {"Vzz_1e21_V_per_m2": -7.06, "asymmetry": 0.99, "isotope": "51V", "quadrupole_coupling_size_MHz": 8.88, "highest_NQR_line_MHz": 1.7}, "P1": {"Vzz_1e21_V_per_m2": 4.21, "asymmetry": 0.78}, "P2": {"Vzz_1e21_V_per_m2": 5.58, "asymmetry": 0.71}, "P3": {"Vzz_1e21_V_per_m2": 4.89, "asymmetry": 0.57}, "P4": {"Vzz_1e21_V_per_m2": 6.15, "asymmetry": 0.05}, "O1": {"Vzz_1e21_V_per_m2": 9.12, "asymmetry": 0.39, "isotope": "17O", "quadrupole_coupling_size_MHz": 5.64, "highest_NQR_line_MHz": 1.65}, "O2": {"Vzz_1e21_V_per_m2": 9.35, "asymmetry": 0.38, "isotope": "17O", "quadrupole_coupling_size_MHz": 5.79, "highest_NQR_line_MHz": 1.69}, "O3": {"Vzz_1e21_V_per_m2": -8.57, "asymmetry": 0.91, "isotope": "17O", "quadrupole_coupling_size_MHz": 5.3, "highest_NQR_line_MHz": 1.42}, "O4": {"Vzz_1e21_V_per_m2": 13.2, "asymmetry": 0.49, "isotope": "17O", "quadrupole_coupling_size_MHz": 8.15, "highest_NQR_line_MHz": 2.34}, "O5": {"Vzz_1e21_V_per_m2": 9.92, "asymmetry": 0.08, "isotope": "17O", "quadrupole_coupling_size_MHz": 6.14, "highest_NQR_line_MHz": 1.84}, "O6": {"Vzz_1e21_V_per_m2": 9.36, "asymmetry": 0.28, "isotope": "17O", "quadrupole_coupling_size_MHz": 5.79, "highest_NQR_line_MHz": 1.71}, "O7": {"Vzz_1e21_V_per_m2": 12.5, "asymmetry": 0.54, "isotope": "17O", "quadrupole_coupling_size_MHz": 7.74, "highest_NQR_line_MHz": 2.21}, "O8": {"Vzz_1e21_V_per_m2": 8.85, "asymmetry": 0.57, "isotope": "17O", "quadrupole_coupling_size_MHz": 5.48, "highest_NQR_line_MHz": 1.56}, "O9": {"Vzz_1e21_V_per_m2": 9.25, "asymmetry": 0.11, "isotope": "17O", "quadrupole_coupling_size_MHz": 5.73, "highest_NQR_line_MHz": 1.71}, "O10": {"Vzz_1e21_V_per_m2": 10.2, "asymmetry": 0.21, "isotope": "17O", "quadrupole_coupling_size_MHz": 6.33, "highest_NQR_line_MHz": 1.88}, "O11": {"Vzz_1e21_V_per_m2": 9.87, "asymmetry": 0.04, "isotope": "17O", "quadrupole_coupling_size_MHz": 6.11, "highest_NQR_line_MHz": 1.83}, "O12": {"Vzz_1e21_V_per_m2": 9.32, "asymmetry": 0.05, "isotope": "17O", "quadrupole_coupling_size_MHz": 5.77, "highest_NQR_line_MHz": 1.73}, "O13": {"Vzz_1e21_V_per_m2": 9.01, "asymmetry": 0.5, "isotope": "17O", "quadrupole_coupling_size_MHz": 5.58, "highest_NQR_line_MHz": 1.6}, "O14": {"Vzz_1e21_V_per_m2": 8.83, "asymmetry": 0.66, "isotope": "17O", "quadrupole_coupling_size_MHz": 5.46, "highest_NQR_line_MHz": 1.53}}}, "structure": {"cell": {"a": 4.85, "b": 6.878, "c": 8.245, "alpha": 90.44, "beta": 90.91, "gamma": 109.18}, "sites": [["Mg", "1a", -0.0012, 0.0039, -0.0023], ["Fe", "1a", 0.5796, 0.5604, 0.8564], ["V", "1a", 0.0235, 0.0294, 0.3794], ["P", "1a", 0.0252, 0.3906, 0.0886], ["P", "1a", 0.1947, 0.8153, 0.6845], ["P", "1a", 0.4203, 0.7914, 0.1873], ["P", "1a", 0.6094, 0.2113, 0.5907], ["O", "1a", 0.0719, 0.807, 0.516], ["O", "1a", 0.2034, 0.912, 0.1806], ["O", "1a", 0.202, 0.3418, 0.9485], ["O", "1a", 0.2371, 0.5541, 0.2097], ["O", "1a", 0.346, 0.6591, 0.7116], ["O", "1a", 0.4209, 0.2051, 0.4414], ["O", "1a", 0.4269, 0.0407, 0.7188], ["O", "1a", 0.5723, 0.8065, 0.0234], ["O", "1a", 0.6257, 0.8425, 0.3301], ["O", "1a", 0.6845, 0.4074, 0.6909], ["O", "1a", 0.7864, 0.4704, 0.0348], ["O", "1a", 0.8826, 0.1596, 0.5549], ["O", "1a", 0.9205, 0.1899, 0.1817], ["O", "1a", 0.9702, 0.8071, 0.8181]], "relaxed_in": "r²SCAN+U (U = 2.5 eV on Fe and 1 eV on V)", "starting_structure": "a calculated one from the Alexandria database"}, "ground_state": {"method": "r²SCAN+U", "program": "dft", "energy_above_hull_meV_per_atom": 27, "magnetic_order": "ferrimagnetic"}, "notes_on_the_results": {"notes": ["By Löwdin's projections, V's d orbitals hold 3.15 electrons, and dxy + dx²−y² − (dxz + dyz)/2 − dz² is −0.50, with z along the axis of Vzz. These counts move charge from anions to cations, so they compare only between sites with like neighbours, and to about 0.03 electron. A positive imbalance makes Vzz more positive, but uneven p orbitals, which aren't counted, often outweigh it.", "Where the asymmetry is near 1, Vzz's sign and axis say little.", "The remaining notes are on the crystal's structure and ground state.", "The electrons with a U may settle in several states, and this is the lowest that a search found in this cell."]}, "run_times": {"this_property": ["r²SCAN+U single point with electric field gradients (21 atoms, 160 k-points, spin-polarised): 86 s on 16 vCPUs (AMD EPYC).", "r²SCAN+U single point (21 atoms, 160 k-points, spin-polarised): 2.1 min on 16 vCPUs (AMD EPYC).", "Together these used 56 vCPU-minutes."]}}